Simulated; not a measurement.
{"formula": "Ra2PaAmO6", "space_group": "Fm-3m", "property": "effective masses", "method": {"name": "r²SCAN without spin–orbit coupling or phonons, as the bare bands' conductivity masses, averaged over each edge's carriers at 300 K", "program": "The DFT code and BoltzTraP2 26.3.1"}, "notes": ["The distance to the next band is the least at one k-point, among the states within 0.1 eV of the edge.", "The masses are averaged over magnetic domains.", "The moments are held in their order, which a real crystal may have lost at 300 K. Another order, even of nearly the same energy, can halve or double a heavy mass.", "In reality an actinide's 5f bands are much changed by spin–orbit coupling and by correlation, which are left out, so the figures for any edge that is made of them are only a rough guide.", "The remaining notes are on the crystal's structure and ground state.", "Nearly all the compounds of Am and Ra from which the hull is built are copies of like elements' compounds, so a missing competing phase is likelier than usual.", "Few compounds of Pa have been made, so a missing competing phase is likelier than usual.", "A partly filled 5f shell has several states in r²SCAN, and a calculation can end in one that is up to 0.1 eV per atom above the lowest, with another gap and another ranking of the magnetic orders. In our tests against measurement, r²SCAN bound trivalent americium too weakly, by about 0.8 eV for each Am atom, and tetravalent by 0.4. So it can make americium divalent where it really isn't.", "The ground state's moments on americium are the spins alone, without the orbital moments that spin–orbit coupling brings. In trivalent americium, the usual kind, the orbital moment cancels the spin, so americium may really have no moment.", "r²SCAN puts the filled 5f levels of americium too high and the empty ones too low, so the real gap may be much wider than r²SCAN's, as it was by 1.5 to 2 eV in our tests of three dioxides.", "With spin–orbit coupling a gap in r²SCAN is usually too narrow, so it needn't be nearer the real one than the gap without.", "r²SCAN can choose the wrong magnetic order, or give one to a crystal that really has none."], "caution": "Some of these results are doubtful; see the notes after them.", "structure": {"cell": {"a": 8.995}, "sites": [["Ra", "8c", 0.25, 0.25, 0.25], ["Pa", "4a", 0, 0, 0], ["Am", "4b", 0.5, 0.5, 0.5], ["O", "24e", 0.242, 0, 0]], "relaxed_in": "r²SCAN", "starting_structure": "a guess, made by putting other elements into another crystal's structure, with its cell estimated from like compounds, by learned potentials and a fit to DFT's volumes"}, "values": {"electron_mass_mₑ": 8.8, "electron_density_of_states_mass_mₑ": 5.7, "effective_density_of_conduction_states_at_300_K_per_cm3": 3.4e+20, "distance_to_the_next_conduction_band_of_its_spin_eV": 0.83, "hole_mass_mₑ": 18, "hole_density_of_states_mass_mₑ": 26, "effective_density_of_valence_states_at_300_K_per_cm3": 3.3e+21, "distance_to_the_next_valence_band_of_its_spin_eV": 0.0}, "ground_state": {"method": "r²SCAN", "program": "dft", "energy_above_hull_meV_per_atom": 0, "magnetic_order": "antiferromagnetic", "kind_of_order_is_decided_in_this_method": false}, "notes_on_the_results": {"notes": ["The gap of these bands, 0.66 eV, is well under HSE06's, 3.11, so their edges may be other states than the real ones, or have other shapes.", "The magnetic cell is twice as large as the crystal's primitive cell. That folds the bands, so the next band can be the same one, brought from another wavevector.", "The remaining notes are on the crystal's structure and ground state.", "The magnetic order is undecided, since the lowest states are too close to rank with confidence.", "The gap depends on the order: in r²SCAN and on the same k-points, another state, with a net moment of 6.0 μB per formula unit, has a gap that is 0.14 eV narrower.", "In its magnetic order, a distortion strains the crystal by up to 0.7% and shifts atoms by up to 0.05 Å, which is averaged out in the structure that is given."], "on_the_method": {"known_error": "We have no test on magnets or on bands as narrow as its electrons' and holes', whose masses depend strongly on the functional, and whose real carriers often hop as small polarons."}}, "run_times": {"this_property": ["r²SCAN single point with band energies, 5 runs (20 atoms, 108 k-points, spin-polarised): from 16 s (bands at 28 k-points) to 3.6 min (bands at 320 k-points) on 16 vCPUs, summing to 7.0 min.", "BoltzTraP2, band interpolation and Boltzmann transport (20 atoms, 6 bands, 82 irreducible k-points): 3 s on 4 vCPUs (AMD EPYC).", "Together these used 1.9 vCPU-hours."]}}